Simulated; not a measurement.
{"formula": "CaRu2Zn2B", "space_group": "P4/mmm", "property": "plasma frequency and Fermi velocity", "method": {"name": "r²SCAN", "program": "The DFT code and BoltzTraP2 26.3.1", "known_error": "In our tests on 28 metals, its plasma frequencies missed the measured ones by 13% in the median and were mostly too high, most of all in the magnets Fe and FeSn, at 1.7 and 2.6 times the measured."}, "notes": ["BoltzTraP2 interpolated the bands from 510 irreducible k-points. The sums over the Fermi surface are at 300 K, without spin–orbit coupling. The plasma frequency is Drude's, unscreened. All electrons are taken to have one mean free path λ, which isn't calculated. Correlations that make electrons heavier are left out.", "These are the figures of the magnetic order that is given, and can change much with that order."], "caution": "The crystal's structure or ground state is in some doubt; see the notes after the results.", "values": {"plasma_frequency_eV": 3.18, "rms_fermi_velocity_1e5_m_per_s": 3.08, "resistivity_times_mean_free_path_1e-16_ohm_m2": 17.1, "lowest_plasma_frequency_eV": 2.94, "highest_plasma_frequency_eV": 3.6, "resistivity_times_mean_free_path_along_best_axis_1e-16_ohm_m2": 15.2, "resistivity_times_mean_free_path_along_worst_axis_1e-16_ohm_m2": 18.2, "spin_polarisation_of_current_percent": -7}, "structure": {"cell": {"a": 4.189, "c": 5.397}, "sites": [["Ca", "1a", 0, 0, 0], ["Ru", "2e", 0, 0.5, 0.5], ["Zn", "2h", 0.5, 0.5, 0.2337], ["B", "1b", 0, 0, 0.5]], "relaxed_in": "r²SCAN", "starting_structure": "a calculated one from the Alexandria database"}, "ground_state": {"method": "r²SCAN", "program": "dft", "energy_above_hull_meV_per_atom": 26, "magnetic_order": "ferromagnetic", "kind_of_order_is_decided_in_this_method": false}, "notes_on_the_results": {"notes": ["The plasma frequency is 2.94 eV in the ab plane and 3.60 along c, with a root mean square of 3.18.", "The resistivity times λ is 18.2 × 10⁻¹⁶ Ω m² in the ab plane and 15.2 along c, with a harmonic mean of 17.1.", "The mean plasma frequency is 2.17 eV for the majority spin and 2.32 eV for the minority spin, which add in squares. In these sums the two spins have 0.27 and 0.38 states per eV and atom, with root-mean-square velocities of 3.26 and 2.94 × 10⁵ m/s. With one relaxation time, the current's spin polarisation is 7%, in favour of the minority spin.", "The remaining notes are on the crystal's structure and ground state.", "The magnetic order is undecided, since the lowest states are too close to rank with confidence. DFT often gives a metal weak moments that the real one lacks, so this one's may not be real."]}, "run_times": {"this_property": ["r²SCAN single point with band energies (6 atoms, 864 k-points, bands at 90 k-points, spin-polarised): 30 s on 4 vCPUs (AMD EPYC).", "r²SCAN single point with band energies, 4 runs (6 atoms, 864 k-points, spin-polarised): from 8 s (bands at 205 k-points) to 14 s (bands at 320 k-points) on 16 vCPUs (AMD EPYC), summing to 44 s.", "BoltzTraP2, band interpolation and Boltzmann transport, 3 runs (6 atoms, 14 bands): from 8 s (205 irreducible k-points) to 12 s (510 irreducible k-points) on 4 vCPUs (AMD EPYC), summing to 31 s.", "Together these used 16 vCPU-minutes."]}}